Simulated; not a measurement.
{"material": "Pm-3m MgAg(100) on P4/nmm PaAs₂(001)", "family": "joints between two conductors", "design": {"substrate": "PaAs2", "film": "MgAg", "fit": 1}, "method": "One abrupt interface between two stoichiometric slabs in vacuum, at 0 K, with the film strained to the substrate. Indices are on the axes of each space group's standard setting. Each crystal was relaxed beforehand in r²SCAN+rVV10 in VASP. The learned potential PET-MAD ranked its faces and endings, and with D3 chose the arrangement, and but for magnetic metals and some other magnets set the film's thinning and inner displacements and each slab's far face, which DFT holds as they are. r²SCAN+rVV10 in our DFT code (PAW, 480 eV, dipole correction) relaxed up to 6 Å on each side of the interface, and the same atoms of each slab alone, for up to three pairs of endings. The values are those of the pair with the highest work of separation less the cost of its two cuts, which is the potential's less what the bare slabs gain in DFT.", "check_against_measurements": {"summary": "The works were compared with published values for 30 pairs. The 6 pairs of solid elements, whose values rest on estimated surface energies, were 0.27 J/m² off (root mean square), but the 24 of a metal on a carbide, nitride or boride, mostly measured as liquid drops and then raised by 28% (the median by which the solid metals' calculated surface energies exceed their liquids' measured surface tensions), were 1.3 J/m² too high on average, and their differences hardly beat predicting none (1.15 against 1.26 J/m²). The work functions of 41 faces, nearly all of elements, were 0.31 eV off, and 0.11 eV too low on average. Works between other compounds, and the distance, are unchecked. About a fifth of the library was added after this comparison: most of its magnets, ordered alloys and semimetals, every crystal of over 24 atoms, and those with Pr, Nd or a noble gas.", "properties": {"work of separation": {"bar": "missed, with an error in a change of 1.18 J/m², against a bar of 0.45 and 1.44 for predicting no change", "least_change_taken_as_resolved": "1.45 J/m²"}, "contact potential": {"bar": "missed, with an error in a change of 0.41 eV, against a bar of 0.30 and 0.82 for predicting no change", "least_change_taken_as_resolved": "0.45 eV"}}}, "warnings": ["Nothing tests how far the two crystals would react in time, or whether this interface could be grown. Other faces, endings or oxygen contents can give very different values."], "substrate": {"formula": "PaAs2", "space_group": "P4/nmm", "lattice_lengths_A": [3.998, 3.998, 8.139], "face": "(001)", "cells_in_the_ending": 1, "outer_planes_before_relaxing": "As, Pa at 0.7 Å, As₂ at 2.9 Å", "on_the_relaxed_bare_face": "each element's outermost atom lies at a depth of 0.0 Å for As and 0.8 Å for Pa", "bare_work_function_eV": 4.65}, "film": {"formula": "MgAg", "space_group": "Pm-3m", "lattice_lengths_A": [3.286, 3.286, 3.286], "face": "(100)", "cells_in_the_ending": 1, "outer_planes_before_relaxing": "Ag, Mg at 1.6 Å", "on_the_relaxed_bare_face": "each element's outermost atom lies at a depth of 0.0 Å for Ag and 1.7 Å for Mg", "note": "The lattice lengths are the unstrained crystal's, and the bare levels the strained film's.", "bare_work_function_eV": 4.16}, "fit": "8 cells of MgAg(100) on 5 of PaAs₂(001), with [01-1] along [120], in 79.9 Å² and 124 atoms; the film is strained by −3.8% and −3.8% in the plane and +6.2% along its normal", "values": {"work_of_separation_J_per_m2": 1.46, "shortest_distance_across_A": 2.52, "contact_potential_eV": -0.49}, "standard_errors": {"work_of_separation_J_per_m2": 0.03, "contact_potential_eV": 0.31, "shortest_distance_across_A": 0.05}, "definitions": {"work_of_separation_J_per_m2": "The energy to part the interface into two relaxed slabs, with the film still strained.", "shortest_distance_across_A": "The shortest distance between an atom of the substrate and one of the film.", "contact_potential_eV": "The film's work function less the substrate's, on the bare faces that join.", "standard_errors": "Rough allowances for tied endings, a field in a slab, charge in r²SCAN's bands or a semimetal's gap on the k-mesh. They aren't statistical, and leave out the method's own error."}, "search": ["the learned potential PET-MAD, with D3's dispersion, relaxed 32 placings of 2 pairs of endings, and has a work of separation of 1.56 J/m² for this one", "PaAs₂ ends, before relaxing and in one cell of its face, in As, Pa at 0.7 Å, As₂ at 2.9 Å", "MgAg ends, before relaxing and in one cell of its face, in Ag, Mg at 1.6 Å"], "other_endings": ["in the same DFT with MgAg ending in Mg, Ag at 1.6 Å, which ranks 0.03 J/m² behind: contact potential −1.11 eV and work of separation 1.40 J/m², with a bare work function of 3.54 eV for MgAg and Mg–As nearest across (its joined cell's furthest atom, of As, moved 0.32 Å)", "another pair of endings ties with the first, in this ranking or in the potential's alone, so its values could have come first"], "bonding": "shortest distance across 2.52 Å (Ag–As, the film's atom first); contacts within 1.17 times their covalent radii and 0.7 Å of both atoms' shortest: Ag–As 11.3 per nm² at 2.52–2.84 Å, Ag–Pa 11.3 per nm² at 3.12–3.46 Å", "structure": {"cell_A": [[3.998, 7.995, 0.0], [-7.995, 3.998, 0.0], [0.0, 0.0, 43.2]], "symbols": "As Pa As As Pa As As Pa As As Pa As As Pa As As Pa As As Pa As As Pa As As Pa As As Pa As As Pa As As Pa As As Pa As As Pa As As Pa As As Pa As As Pa As As Pa As As Pa As As Pa As Mg Ag Mg Ag Mg Ag Mg Ag Mg Ag Mg Ag Mg Ag Mg Ag Mg Ag Mg Ag Mg Ag Mg Ag Mg Ag Mg Ag Mg Ag Mg Ag Mg Ag Mg Ag Mg Ag Mg Ag Mg Ag Mg Ag Mg Ag Mg Ag Mg Ag Mg Ag Mg Ag Mg Ag Mg Ag Mg Ag Mg Ag Mg Ag", "substrate_atoms": 60, "positions_from_the_learned_potential_A": [[-2.01, 4.0, 7.41], [-4.0, 6.0, 8.16], [-3.99, 3.99, 10.39], [-2.01, 5.99, 10.4], [-2.0, 4.0, 12.67], [-4.0, 6.0, 13.34], [-2.0, 4.0, 15.6], [-4.0, 6.0, 16.27], [-3.99, 3.97, 18.52], [-1.99, 5.98, 18.52], [-1.98, 4.0, 20.74], [-3.99, 5.99, 21.34], [-2.01, 8.0, 7.41], [-4.0, 10.0, 8.16], [-3.99, 7.99, 10.39], [-2.01, 9.98, 10.4], [-2.0, 8.0, 12.67], [-4.0, 9.99, 13.34], [-2.0, 8.0, 15.6], [-4.0, 9.99, 16.27], [-3.99, 8.0, 18.52], [-2.01, 9.98, 18.52], [-2.0, 8.0, 20.74], [-3.99, 9.97, 21.55], [-6.0, 4.0, 7.41], [-0.0, 2.0, 8.16], [-3.99, 11.99, 10.39], [-6.01, 5.99, 10.4], [-6.0, 4.0, 12.67], [0.0, 2.0, 13.34], [-6.0, 4.0, 15.6], [0.0, 2.0, 16.27], [3.99, 7.99, 18.54], [-6.02, 5.98, 18.52], [-5.97, 3.98, 20.74], [0.03, 1.99, 21.54], [1.99, 4.0, 7.41], [-0.0, 6.0, 8.16], [0.0, 3.99, 10.39], [1.99, 5.99, 10.4], [2.0, 4.0, 12.67], [-0.0, 6.0, 13.34], [2.0, 4.0, 15.6], [-0.0, 6.0, 16.27], [0.01, 3.98, 18.52], [2.0, 6.0, 18.55], [-5.99, 7.98, 20.74], [-0.01, 5.99, 21.55], [1.99, 8.0, 7.41], [-4.0, 2.0, 8.16], [0.0, 7.99, 10.39], [-2.01, 1.99, 10.4], [2.0, 8.0, 12.67], [-4.0, 2.0, 13.34], [2.0, 8.0, 15.6], [-4.0, 2.0, 16.27], [0.02, 7.98, 18.54], [-2.01, 1.97, 18.55], [2.01, 7.99, 20.79], [-3.99, 2.01, 21.54], [-4.01, 10.99, 35.79], [-2.01, 9.99, 34.14], [-4.01, 10.99, 32.38], [-2.01, 9.99, 30.66], [-4.01, 10.99, 28.92], [-2.02, 10.0, 27.24], [-3.97, 10.98, 25.49], [-2.0, 10.0, 23.58], [-6.01, 7.0, 35.79], [-4.01, 6.0, 34.14], [-6.01, 6.99, 32.38], [-4.01, 6.0, 30.66], [-6.01, 6.99, 28.92], [-4.01, 6.0, 27.13], [-6.04, 7.02, 25.44], [-4.0, 6.0, 23.86], [-3.01, 7.99, 35.79], [-1.01, 7.0, 34.14], [-3.01, 7.99, 32.38], [-1.01, 6.99, 30.66], [-3.01, 7.99, 28.92], [-1.02, 6.98, 27.19], [-2.99, 8.03, 25.44], [-1.02, 7.06, 23.75], [-0.01, 8.99, 35.79], [1.99, 8.0, 34.14], [-0.01, 8.99, 32.38], [1.99, 7.99, 30.66], [-0.01, 8.99, 28.92], [1.99, 8.0, 27.18], [-0.07, 9.02, 25.49], [1.98, 7.99, 23.94], [-5.01, 4.0, 35.79], [-3.01, 3.0, 34.14], [-5.01, 4.0, 32.38], [-3.01, 3.0, 30.66], [-5.01, 4.0, 28.92], [-3.02, 3.0, 27.19], [-5.03, 3.97, 25.45], [-2.95, 3.02, 23.75], [-2.01, 5.0, 35.79], [-0.01, 4.0, 34.14], [-2.01, 5.0, 32.38], [-0.01, 4.0, 30.66], [-2.01, 5.0, 28.92], [-0.01, 3.99, 27.24], [-1.98, 4.98, 25.45], [-0.03, 3.99, 23.59], [0.99, 6.0, 35.79], [-5.01, 9.0, 34.14], [0.99, 5.99, 32.38], [-5.01, 8.99, 30.66], [0.99, 6.0, 28.92], [-4.99, 8.99, 27.18], [0.96, 5.94, 25.5], [-5.08, 8.99, 23.75], [-1.01, 2.0, 35.79], [-7.01, 5.0, 34.14], [-1.01, 2.0, 32.38], [-7.01, 5.0, 30.66], [-1.01, 2.0, 28.92], [-7.0, 5.01, 27.18], [-0.99, 2.05, 25.49], [-6.99, 4.93, 23.76]], "relaxed_positions_A": [[-2.01, 4.0, 7.41], [-4.0, 6.0, 8.16], [-3.99, 3.99, 10.39], [-2.01, 5.99, 10.4], [-2.0, 4.0, 12.67], [-4.0, 6.0, 13.34], [-2.0, 4.0, 15.6], [-4.0, 6.0, 16.27], [-4.0, 3.99, 18.52], [-1.99, 5.99, 18.52], [-2.01, 4.01, 20.75], [-4.0, 6.0, 21.35], [-2.01, 8.0, 7.41], [-4.0, 10.0, 8.16], [-3.99, 7.99, 10.39], [-2.01, 9.98, 10.4], [-2.0, 8.0, 12.67], [-4.0, 9.99, 13.34], [-2.0, 8.0, 15.6], [-4.0, 9.99, 16.27], [-3.99, 8.01, 18.52], [-2.0, 9.99, 18.53], [-2.01, 7.99, 20.75], [-4.0, 9.98, 21.55], [-6.0, 4.0, 7.41], [-0.0, 2.0, 8.16], [-3.99, 11.99, 10.39], [-6.01, 5.99, 10.4], [-6.0, 4.0, 12.67], [0.0, 2.0, 13.34], [-6.0, 4.0, 15.6], [0.0, 2.0, 16.27], [4.0, 7.99, 18.54], [-6.01, 6.0, 18.52], [-5.99, 4.0, 20.75], [0.01, 2.0, 21.55], [1.99, 4.0, 7.41], [-0.0, 6.0, 8.16], [0.0, 3.99, 10.39], [1.99, 5.99, 10.4], [2.0, 4.0, 12.67], [0.0, 6.0, 13.34], [2.0, 4.0, 15.6], [0.0, 6.0, 16.27], [0.0, 4.0, 18.53], [1.99, 5.99, 18.54], [-5.99, 7.98, 20.75], [-0.01, 6.0, 21.55], [1.99, 8.0, 7.41], [-4.0, 2.0, 8.16], [0.0, 7.99, 10.39], [-2.01, 1.99, 10.4], [2.0, 8.0, 12.67], [-4.0, 2.0, 13.34], [2.0, 8.0, 15.6], [-4.0, 2.0, 16.27], [0.0, 8.0, 18.54], [-2.0, 2.0, 18.54], [2.0, 7.99, 20.77], [-4.0, 2.0, 21.55], [-4.01, 11.0, 35.86], [-2.01, 10.0, 34.2], [-4.01, 11.0, 32.44], [-2.01, 10.0, 30.73], [-4.01, 11.0, 28.98], [-2.01, 10.0, 27.31], [-3.96, 10.97, 25.5], [-2.01, 10.0, 23.56], [-6.01, 7.0, 35.86], [-4.01, 6.0, 34.2], [-6.01, 7.0, 32.44], [-4.01, 6.0, 30.73], [-6.01, 7.0, 28.98], [-4.01, 6.0, 27.17], [-6.05, 7.02, 25.47], [-4.01, 6.0, 23.87], [-3.01, 8.0, 35.86], [-1.01, 7.0, 34.2], [-3.01, 8.0, 32.44], [-1.01, 7.0, 30.73], [-3.01, 8.0, 28.98], [-1.01, 6.99, 27.23], [-2.99, 8.04, 25.47], [-1.04, 7.09, 23.75], [-0.02, 9.0, 35.86], [1.98, 8.0, 34.2], [-0.02, 9.0, 32.44], [1.98, 8.0, 30.73], [-0.01, 9.0, 28.98], [1.98, 8.0, 27.21], [-0.07, 9.02, 25.5], [1.98, 8.0, 23.89], [-5.01, 4.0, 35.86], [-3.01, 3.0, 34.2], [-5.01, 4.0, 32.44], [-3.01, 3.0, 30.73], [-5.01, 4.0, 28.98], [-3.02, 2.99, 27.23], [-5.03, 3.96, 25.47], [-2.92, 3.04, 23.75], [-2.02, 5.0, 35.86], [-0.02, 4.0, 34.2], [-2.01, 5.0, 32.44], [-0.01, 4.0, 30.73], [-2.01, 5.0, 28.98], [-0.01, 4.0, 27.31], [-1.97, 4.98, 25.47], [-0.02, 4.0, 23.56], [0.98, 6.0, 35.86], [-5.01, 9.0, 34.2], [0.98, 6.0, 32.44], [-5.01, 9.0, 30.73], [0.98, 6.0, 28.98], [-5.0, 9.0, 27.23], [0.96, 5.95, 25.5], [-5.11, 8.97, 23.75], [-1.02, 2.0, 35.86], [-7.01, 5.0, 34.2], [-1.01, 2.0, 32.44], [-7.01, 5.0, 30.73], [-1.01, 2.0, 28.98], [-7.02, 5.01, 27.23], [-0.99, 2.05, 25.5], [-6.97, 4.91, 23.75]], "largest_force_eV_per_A": 0.042}, "run_times": ["structure search with the learned potential PET-MAD and D3 (124 atoms): 134 s on 16 vCPUs (Intel Xeon).", "r²SCAN+rVV10 relaxation of a slab in our DFT code, 3 runs (60 to 124 atoms): 205 to 2,932 s each on 16 vCPUs (AMD EPYC, Intel Xeon).", "r²SCAN+rVV10 single point of a slab in our DFT code, 3 runs (60 to 124 atoms): 445 to 1,804 s each on 16 vCPUs (AMD EPYC, Intel Xeon).", "r²SCAN+rVV10 relaxation of a slab in our DFT code, 2 runs (64 atoms): 38 to 82 s each on 16 vCPUs (AMD EPYC).", "r²SCAN+rVV10 single point of a slab in our DFT code, 2 runs (64 atoms): 66 to 127 s each on 16 vCPUs (AMD EPYC, Intel Xeon)."]}